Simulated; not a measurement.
{"formula": "BiCoF6", "space_group": "P-1", "property": "Bader charges", "method": {"name": "r²SCAN+U (U = 2.3 eV on Co), with Bader's analysis of the density", "program": "our DFT code", "known_error": "In our tests on over 100 crystals, our DFT code's and VASP's mean charges of an element differed by 0.01 e in the median, and by about 0.3 e at most, in perchlorates, where our DFT code's match a calculation with all the electrons."}, "notes": ["A Bader charge is not an oxidation state: in a salt it's usually smaller, and in an alloy it also counts how the atoms share the space.", "Our own script averages the atoms' charges, and gives any maximum of the density on a bond between two like atoms of a non-metal or metalloid to those atoms.", "The values leave out spin–orbit coupling.", "The remaining notes are on the crystal's structure and ground state.", "In our tests on five chlorides and bromides, the gap in r²SCAN with a U was up to 1.5 eV too narrow. We have tested no fluoride, whose gap may be several eV too narrow.", "r²SCAN+U can choose the wrong magnetic order, or give one to a crystal that really has none.", "With a U, an order of the d orbitals can distort a crystal far more than it really does."], "structure": {"cell": {"a": 5.222, "b": 5.241, "c": 5.745, "alpha": 63.33, "beta": 63.3, "gamma": 60.85}, "sites": [["Bi", "1a", 0, 0, 0], ["Co", "1h", 0.5, 0.5, 0.5], ["F", "2i", 0.1308, 0.4212, 0.7293], ["F", "2i", 0.2794, 0.8718, 0.2689], ["F", "2i", 0.4158, 0.7186, 0.7319]], "relaxed_in": "r²SCAN+U (U = 2.3 eV on Co)", "starting_structure": "a calculated one, made by putting other elements into a structure from the Materials Project or the Crystallography Open Database and relaxing it with the learned potential PET-OMat"}, "values": {"mean_charges_e": {"Bi": 2.33, "Co": 2.02, "F": -0.72}, "mean_basin_volumes_Å3": {"Bi": 17.4, "Co": 7.2, "F": 15.4}}, "ground_state": {"method": "r²SCAN+U", "program": "our DFT code", "energy_above_hull_meV_per_atom": 51, "magnetic_order": "antiferromagnetic"}, "notes_on_the_results": {"notes": ["The remaining notes are on the crystal's structure and ground state.", "The crystal's relaxation began in space group R-3 with 8 atoms in the primitive cell, and didn't keep that symmetry."]}, "run_times": {"this_property": ["Our DFT code, r²SCAN+U single point with Bader charges (16 atoms, 168 k-points, spin-polarised): 35 s on 16 vCPUs (AMD EPYC)."]}}